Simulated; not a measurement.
{"formula": "AgBr", "space_group": "Fm-3m", "property": "the gap's shift by zero-point motion and by warming, and its slope", "method": {"name": "the gap with temperature, starting from the crystal as relaxed in r²SCAN", "program": "VASP 6.6.1; our DFT code; the learned potential PET-OMAD; the learned potential PET-MAD", "settings": {"functional": "r2SCAN"}, "run_in": "r²SCAN", "by_quantity": ["band gap: r²SCAN's gap plus its shift to 300 K, by r²SCAN's harmonic phonons, and in part a learned potential's expansion of a structure that it relaxed and DFT didn't", "slope of the gap with temperature, zero-point shift of the gap: r²SCAN's harmonic phonons, and in part a learned potential's expansion of a structure that it relaxed and DFT didn't"], "in_general": "Second-order perturbation theory (Allen, Heine and Cardona, non-adiabatic) shifts the ground state's band edges by PBEsol's or r²SCAN's harmonic phonons, corrected for long polar waves. Thermal expansion comes from a learned potential, which relaxes the crystal itself, and its effect from the ground state's method. Anharmonicity, spin–orbit coupling and excitons are omitted. PBE's zero-point shifts mostly lie within 25% of measured ones (Miglio and others, 2020), and slopes are usually too gentle. A run that names no functional takes r²SCAN where the tool allows that for the crystal, and otherwise PBEsol. In our tests on 15 crystals, r²SCAN's zero-point shifts were 40% over measured ones at the median. PBEsol's shifts are ABINIT's or Quantum ESPRESSO 7.5's, with our own pseudopotentials. r²SCAN's are VASP's, from displaced supercells. Our scripts join the sums and work out α, the expansion, supercells' force constants and, outside ABINIT, the longest waves."}, "caution": "Some of these results are doubtful; see the notes after them.", "values": {"zero-point_shift_of_the_gap_with_r²SCAN's_phonons_in_meV": -84, "shift_of_the_gap_at_300_K_from_the_static_crystal's_with_r²SCAN's_phonons_in_meV": -199, "change_of_the_gap_with_temperature_near_300_K_with_r²SCAN's_phonons_in_meV/K": -0.481, "change_of_the_gap_with_temperature_near_300_K_at_a_fixed_lattice_with_r²SCAN's_phonons_in_meV/K": -0.499, "zero-point_shift_of_the_gap_at_a_fixed_lattice_with_r²SCAN's_phonons_in_meV": -84, "shift_of_the_gap_at_300_K_at_a_fixed_lattice_with_r²SCAN's_phonons_in_meV": -201, "band_gap_at_300_K_with_r²SCAN's_phonons_in_eV": 1.09, "Fröhlich_coupling_α_of_the_more_strongly_coupled_carrier_with_r²SCAN's_phonons": 3.1}, "structure": {"cell": {"a": 5.785}, "sites": [["Ag", "4a", 0, 0, 0], ["Br", "4b", 0.5, 0.5, 0.5]], "relaxed_in": "r²SCAN", "starting_structure": "a measured one from the Crystallography Open Database"}, "notes_on_the_results": {"notes": ["The gap with temperature, by the non-adiabatic theory of Allen, Heine and Cardona in VASP, with r²SCAN's electrons and harmonic phonons in the ground state's own cell. Between the ground state's band edges this calculation has a gap of 1.23 eV.", "At a fixed lattice, zero-point motion moves the valence edge (at L) by +49 meV and the conduction edge (at Γ) by −35, and so the gap by −84. At 300 K these are +109, −93 and −201 meV.", "For comparison, the long-range field of polar phonons alone would bind a hole by 48 meV (α = 3.1, with ⟨√m⟩² = 0.81 electron masses), and an electron by 25 meV (α = 1.6, with ⟨√m⟩² = 0.22 electron masses). That is Fröhlich's αħω, with ε∞ = 5.2, ε₀ = 13.2 and a mean polar phonon of 15 meV. The Born charges and ε∞ are by perturbation theory in our DFT code, with r²SCAN.", "The phonons' mean energy is 9 meV. The atoms' root mean square displacements along one axis at 0 and 300 K are, in pm: Br 5.7 and 18.0; Ag 5.6 and 18.9.", "The thermal expansion is by the quasi-harmonic approximation to first order, in the learned potential PET-OMAD, on a structure that the potential relaxed and DFT didn't. Put on the ground state's own cell, it changes the volume by +0.56% at 0 K and +2.89% at 300 K. In r²SCAN that moves the gap by 0 and +2 meV, with a slope of +0.018 meV/K near 300 K. Such potentials' expansions are typically 10 to 20% off measurement. A check by a second learned potential gave no usable result.", "In all, the gap lies −84 meV from the static crystal's at 0 K, and −199 meV at 300 K. Near 300 K it changes by −0.481 meV/K: −0.499 by vibrations and +0.018 by expansion. With r²SCAN's static gap of 1.29 eV, that leaves 1.09 eV at 300 K.", "The phonons were calculated in one supercell, of 54 atoms and with one wave vector for its electrons, and interpolated to a mesh of 28×28×28, with a correction for longer polar waves. Halving that mesh moves the shifts at 0 and 300 K by 27 and 3 meV, and the slope by 0.13 meV/K, so they are rough. The sum's broadening, of 20 meV, makes the polar phonons' part of the slope a tenth or two too steep. Br and Ag move so far that anharmonicity, which is left out, probably matters at 300 K."], "on_the_method": {"caveats": ["The phonons were calculated in one supercell, of 54 atoms and with one wave vector for its electrons, and interpolated to a mesh of 28×28×28, with a correction for longer polar waves. Halving that mesh moves the shifts at 0 and 300 K by 27 and 3 meV, and the slope by 0.13 meV/K, so they are rough.", "Br and Ag move so far that anharmonicity, which is left out, probably matters at 300 K.", "Its expansion is a learned potential's. Such potentials' expansions are typically 10 to 20% off measurement."]}}, "run_times": {"this_calculation": ["Our DFT code, r²SCAN single point, 5 runs (2 atoms): from 1 s (6×6×6 k-mesh) to 2 s (9×9×9 k-mesh) on 4 vCPUs (Intel Xeon), summing to 6 s.", "Our DFT code, r²SCAN DFPT permittivity and Born charges with their ground state (2 atoms, 6×6×6 k-mesh, 6×6×6 k-mesh for the field's response in a reduced basis): 14 s on 4 vCPUs (Intel Xeon).", "The learned potential PET-OMAD, relaxation, and quasi-harmonic phonons in supercells (2-atom unit cell): 22 s on 4 vCPUs (AMD EPYC).", "Our DFT code, r²SCAN single point with band energies, 4 runs (2 atoms, 6×6×6 k-mesh, bands at 34 k-points): 1 to 2 s each on 4 vCPUs (Intel Xeon), summing to 6 s.", "The learned potential PET-MAD, relaxation, and quasi-harmonic phonons in supercells (2-atom unit cell): 39 s on 4 vCPUs (AMD EPYC)."]}}